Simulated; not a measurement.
{"material": "amorphous Si₀.₈Sr₀.₂O₁.₈ on SiGe", "family": "amorphous insulators on silicon, germanium and other cubic channels", "design": {"channel": "SiGe", "host": "Si", "guest": "Sr", "share": 0.2, "nitrogen": 0}, "what": "one periodic stack of amorphous Si₀.₈Sr₀.₂O₁.₈ and SiGe(001), with two interfaces", "formula": "Sr9Ge44O97Si80", "method": "A stack is periodic, with two abrupt interfaces on SiGe(001), and has no native oxide, interlayer, hydrogen or fixed charge. The insulator has just enough extra anions to take the electrons of the faces' cut bonds. The channel is an unstrained, ordered cell of eight atoms, and not a random alloy. The insulator was melted and quenched between the faces by the learned potential PET-MAD, with every mass set to 25 u, under restraints that keep the channel whole, its back bonds free of anions, the anions apart and the film unpolarised. Then r²SCAN relaxed it for up to about eight steps at one k-point, with the channel's inner planes held, and lined up the two sides by the potentials at their atoms. The insulator's edges are medians over 6 cells of the glass alone, which PET-MAD quenched and r²SCAN relaxed. They are from PBE0 with 1/ε∞ of exact exchange, in one snapshot of PET-MAD's zero-point and 300 K vibrations. The channel's edges are HSE06's at r²SCAN's lattice, with the valence edge raised as spin–orbit coupling raises r²SCAN's. The code is our DFT code, but for the channel's lattice and spin–orbit shift and the glass's ε∞, which are VASP's.", "check_against_measurements": {"summary": "This method failed its check, against internal photoemission from one group on 12 channels and photoemission from seven groups on silicon. Between channels, a change in the insulator's conduction edge over the channel's valence edge was 0.68 eV off (root mean square), where 0.5 was allowed and predicting no change gives 0.70. A change of insulator was 0.69 eV off for electrons, against 0.64, and 0.87 for holes, against 0.92. Without silica, both were about twice as far off as predicting no change. Against internal photoemission, the conduction edges of insulators other than silica lay 0.5 eV too low on silicon, on average, and 0.5 eV too high on germanium. Barriers for holes were 0.7 eV too high on average, and Al₂O₃'s and HfO₂'s on silicon 0.9 to 2.3 eV too high. Nine of the alloy channels weren't compared, SiGe among them. The channel's gap, which the barrier for electrons subtracts, is unchecked, as are the density, the permittivity and the bonds.", "properties": {}}, "caveats": ["The potential feels no long-range field, and it sets where the ions near the interface end up, and so the interface's dipole. Melting eight pairs again in r²SCAN moved their mean barriers by up to 0.7 eV, and the standard errors leave that out.", "A stack has a gap if r²SCAN gives it over 0.3 eV at its one k-point. The others are averaged in, and the mean is unsound if they are the majority.", "By our own rule, a cell is partly crystallised if its cations' strongest Bragg peak is over half a perfect crystal's. Glassy ones have 0.15 to 0.4 of it, and some lie between.", "The hybrid's gaps of these glasses can miss those of real films by about 2 eV either way. Silica's is 9.9 eV against a measured 8.9 (Afanas'ev and Stesmans, 2000)."], "this_stack": {"electron_barrier_ev": 2.415, "hole_barrier_ev": 4.899, "r2scan_gap_at_one_k_point_ev": 0.229}, "mean_of_all_stacks": {"electron_barrier_ev": 3.106, "hole_barrier_ev": 4.207, "percent_with_a_gap": 60.0}, "partly_crystallised": false, "strongest_bragg_peak_of_the_cations": 0.29, "mean_atom_of_the_channel_faces": {"bonds_to_insulator_anions": 2.125, "bonds_to_insulator_cations": 0.0, "bonds_along_the_face": 0.0, "share_with_under_four_bonds": 0.062}, "largest_force_left_ev_angstrom": 0.449, "quench_ps": 13.8, "structure_from_learned_potential": {"lattice_angstrom": [[11.106, 0.0, 0.0], [0.0, 11.106, 0.0], [0.0, 0.0, 31.913]], "sites_fractional": [["Si", 0.9896, 0.9541, 0.4393], ["Ge", 0.2626, 0.2629, 0.4384], ["Si", 0.9891, 0.4524, 0.4373], ["Ge", 0.2816, 0.7532, 0.4245], ["Si", 0.4915, 0.9628, 0.4335], ["Ge", 0.7791, 0.2422, 0.4314], ["Si", 0.5086, 0.4233, 0.4511], ["Ge", 0.7612, 0.7658, 0.4265], ["Si", 0.1291, 0.3683, 0.3896], ["Ge", 0.3871, 0.122, 0.3951], ["Si", 0.1262, 0.8694, 0.3896], ["Ge", 0.4096, 0.6047, 0.391], ["Si", 0.6281, 0.3666, 0.3931], ["Ge", 0.9025, 0.1072, 0.3914], ["Si", 0.6208, 0.8733, 0.3842], ["Ge", 0.8911, 0.6124, 0.3953], ["Si", 0.0059, 0.2472, 0.3474], ["Ge", 0.2484, 0.0053, 0.3495], ["Si", 0.0031, 0.7447, 0.3484], ["Ge", 0.2522, 0.5062, 0.349], ["Si", 0.5042, 0.2481, 0.3488], ["Ge", 0.7519, 0.006, 0.3475], ["Si", 0.5009, 0.7454, 0.3449], ["Ge", 0.7489, 0.5011, 0.3503], ["Si", 0.1223, 0.125, 0.3045], ["Ge", 0.3778, 0.375, 0.3045], ["Si", 0.1223, 0.625, 0.3045], ["Ge", 0.3778, 0.875, 0.3045], ["Si", 0.6223, 0.125, 0.3045], ["Ge", 0.8778, 0.375, 0.3045], ["Si", 0.6223, 0.625, 0.3045], ["Ge", 0.8778, 0.875, 0.3045], ["Si", 0.0027, 0.0, 0.261], ["Ge", 0.2472, 0.25, 0.261], ["Si", 0.0027, 0.5, 0.261], ["Ge", 0.2472, 0.75, 0.261], ["Si", 0.5027, 0.0, 0.261], ["Ge", 0.7472, 0.25, 0.261], ["Si", 0.5027, 0.5, 0.261], ["Ge", 0.7472, 0.75, 0.261], ["Si", 0.1223, 0.375, 0.2175], ["Ge", 0.3778, 0.125, 0.2175], ["Si", 0.1223, 0.875, 0.2175], ["Ge", 0.3778, 0.625, 0.2175], ["Si", 0.6223, 0.375, 0.2175], ["Ge", 0.8778, 0.125, 0.2175], ["Si", 0.6223, 0.875, 0.2175], ["Ge", 0.8778, 0.625, 0.2175], ["Si", 0.0027, 0.25, 0.174], ["Ge", 0.2472, 0.0, 0.174], ["Si", 0.0027, 0.75, 0.174], ["Ge", 0.2472, 0.5, 0.174], ["Si", 0.5027, 0.25, 0.174], ["Ge", 0.7472, 0.0, 0.174], ["Si", 0.5027, 0.75, 0.174], ["Ge", 0.7472, 0.5, 0.174], ["Si", 0.1223, 0.125, 0.1305], ["Ge", 0.3778, 0.375, 0.1305], ["Si", 0.1223, 0.625, 0.1305], ["Ge", 0.3778, 0.875, 0.1305], ["Si", 0.6223, 0.125, 0.1305], ["Ge", 0.8778, 0.375, 0.1305], ["Si", 0.6223, 0.625, 0.1305], ["Ge", 0.8778, 0.875, 0.1305], ["Si", 0.9937, 0.0111, 0.0893], ["Ge", 0.2482, 0.257, 0.0835], ["Si", 0.9979, 0.5051, 0.0902], ["Ge", 0.2485, 0.7574, 0.0853], ["Si", 0.49, 0.0108, 0.084], ["Ge", 0.737, 0.2596, 0.0873], ["Si", 0.5016, 0.5051, 0.0831], ["Ge", 0.7421, 0.7535, 0.0861], ["Si", 0.1172, 0.3942, 0.0454], ["Ge", 0.3787, 0.1499, 0.0311], ["Si", 0.1259, 0.9075, 0.0473], ["Ge", 0.3858, 0.6458, 0.0374], ["Si", 0.6166, 0.3719, 0.0381], ["Ge", 0.8715, 0.1365, 0.0464], ["Si", 0.6052, 0.8758, 0.0437], ["Ge", 0.8792, 0.6234, 0.0454], ["Si", 0.9923, 0.2692, 0.0063], ["Ge", 0.1929, 0.0639, 0.9905], ["Si", 0.0163, 0.7615, 0.0154], ["Ge", 0.2048, 0.5494, 0.9976], ["Si", 0.5181, 0.2354, 0.9736], ["Ge", 0.719, 0.0283, 0.0046], ["Si", 0.5561, 0.7358, 0.9863], ["Ge", 0.7917, 0.4692, 0.9948], ["O", 0.8771, 0.2061, 0.7398], ["Si", 0.4215, 0.1653, 0.6955], ["Sr", 0.2123, 0.8678, 0.5173], ["O", 0.3139, 0.6896, 0.552], ["O", 0.4433, 0.2474, 0.6519], ["Si", 0.3133, 0.4116, 0.8824], ["Si", 0.7177, 0.478, 0.7289], ["Si", 0.1801, 0.0368, 0.886], ["O", 0.2459, 0.6753, 0.7421], ["O", 0.6693, 0.3553, 0.5509], ["O", 0.3869, 0.447, 0.6876], ["O", 0.063, 0.7397, 0.7737], ["O", 0.6992, 0.2297, 0.7949], ["O", 0.5874, 0.1406, 0.5359], ["O", 0.3668, 0.4627, 0.9262], ["Si", 0.7715, 0.4563, 0.5529], ["O", 0.6845, 0.6595, 0.6518], ["Si", 0.6249, 0.7073, 0.6966], ["Si", 0.2049, 0.7935, 0.7686], ["O", 0.0582, 0.7316, 0.6205], ["O", 0.3568, 0.8106, 0.8888], ["O", 0.5403, 0.1754, 0.8527], ["Si", 0.6184, 0.6386, 0.5043], ["O", 0.5896, 0.7855, 0.8775], ["Sr", 0.9562, 0.091, 0.5505], ["Si", 0.4457, 0.401, 0.7309], ["O", 0.3113, 0.0629, 0.8669], ["O", 0.9196, 0.1573, 0.6343], ["O", 0.4119, 0.9035, 0.5556], ["Si", 0.8104, 0.8199, 0.9557], ["O", 0.5904, 0.4084, 0.7295], ["O", 0.2654, 0.6655, 0.6542], ["Si", 0.836, 0.6038, 0.9029], ["O", 0.5591, 0.5471, 0.8931], ["O", 0.5334, 0.0761, 0.7032], ["Si", 0.9659, 0.1143, 0.8331], ["O", 0.5319, 0.5932, 0.9715], ["O", 0.9322, 0.2527, 0.8163], ["O", 0.158, 0.273, 0.6212], ["O", 0.0561, 0.2441, 0.5146], ["O", 0.1094, 0.2072, 0.7398], ["Si", 0.059, 0.8793, 0.6214], ["Si", 0.694, 0.5147, 0.6411], ["Sr", 0.9366, 0.8231, 0.8398], ["O", 0.9665, 0.5593, 0.8865], ["O", 0.0818, 0.181, 0.98], ["O", 0.5214, 0.5446, 0.4826], ["O", 0.6363, 0.1449, 0.9753], ["O", 0.2671, 0.7976, 0.8139], ["O", 0.0884, 0.1305, 0.8614], ["O", 0.9804, 0.0293, 0.704], ["Si", 0.1077, 0.5476, 0.8996], ["O", 0.6675, 0.7325, 0.4704], ["O", 0.9044, 0.4094, 0.5436], ["O", 0.8522, 0.7528, 0.9118], ["O", 0.5563, 0.7108, 0.5433], ["O", 0.3544, 0.506, 0.8457], ["O", 0.5817, 0.0021, 0.4708], ["O", 0.3315, 0.4387, 0.6092], ["Si", 0.8926, 0.0436, 0.6625], ["O", 0.7556, 0.9763, 0.5333], ["Sr", 0.7066, 0.842, 0.5908], ["O", 0.1362, 0.5174, 0.947], ["O", 0.4625, 0.7411, 0.616], ["Si", 0.6226, 0.9859, 0.677], ["O", 0.564, 0.3632, 0.9503], ["O", 0.0897, 0.4862, 0.7604], ["O", 0.4054, 0.2594, 0.7345], ["O", 0.7599, 0.1605, 0.4797], ["Si", 0.1238, 0.6354, 0.6508], ["O", 0.1874, 0.0232, 0.9357], ["O", 0.346, 0.2779, 0.8693], ["O", 0.3688, 0.8679, 0.6781], ["O", 0.7821, 0.5297, 0.9409], ["O", 0.3633, 0.4005, 0.4458], ["O", 0.7571, 0.038, 0.6803], ["Si", 0.4634, 0.5044, 0.813], ["Si", 0.4278, 0.7637, 0.5662], ["Sr", 0.7195, 0.1168, 0.9024], ["O", 0.3928, 0.4797, 0.7688], ["O", 0.2118, 0.6971, 0.4688], ["Si", 0.8269, 0.2808, 0.7799], ["O", 0.543, 0.6272, 0.817], ["O", 0.768, 0.4547, 0.6808], ["Sr", 0.0126, 0.3187, 0.6755], ["O", 0.0565, 0.4708, 0.483], ["O", 0.5822, 0.9783, 0.6292], ["O", 0.9182, 0.9192, 0.6337], ["O", 0.1499, 0.9195, 0.6592], ["Si", 0.5538, 0.2842, 0.5308], ["O", 0.8986, 0.3518, 0.9791], ["O", 0.9345, 0.8316, 0.9807], ["O", 0.1276, 0.6913, 0.9944], ["O", 0.3812, 0.8753, 0.4487], ["O", 0.0516, 0.9897, 0.4818], ["O", 0.1091, 0.4989, 0.6335], ["O", 0.7773, 0.5089, 0.6004], ["Si", 0.4866, 0.8629, 0.9036], ["O", 0.9962, 0.0423, 0.7884], ["O", 0.5643, 0.4518, 0.6328], ["O", 0.8689, 0.8724, 0.4456], ["Si", 0.5089, 0.4917, 0.9365], ["Sr", 0.2891, 0.5262, 0.5084], ["O", 0.8728, 0.0293, 0.8564], ["Si", 0.2546, 0.9481, 0.6923], ["O", 0.7251, 0.3116, 0.8719], ["Si", 0.2359, 0.7902, 0.8636], ["O", 0.2185, 0.9153, 0.7409], ["O", 0.6918, 0.6235, 0.7322], ["Si", 0.3915, 0.7335, 0.6603], ["O", 0.0548, 0.635, 0.6959], ["Si", 0.6102, 0.6484, 0.8619], ["Si", 0.4314, 0.3954, 0.6426], ["O", 0.143, 0.4341, 0.5564], ["Si", 0.4271, 0.1422, 0.8846], ["O", 0.094, 0.9352, 0.5775], ["Si", 0.6303, 0.2841, 0.8371], ["O", 0.5583, 0.3142, 0.4805], ["O", 0.1368, 0.9007, 0.8691], ["O", 0.4272, 0.2993, 0.5517], ["O", 0.8097, 0.4211, 0.763], ["O", 0.4941, 0.826, 0.9525], ["Si", 0.1072, 0.6165, 0.7434], ["O", 0.3009, 0.0862, 0.6877], ["O", 0.7039, 0.7391, 0.9752], ["Sr", 0.4225, 0.095, 0.5892], ["O", 0.5092, 0.0025, 0.8959], ["O", 0.6376, 0.8505, 0.6993], ["O", 0.8742, 0.3664, 0.447], ["Si", 0.6757, 0.0621, 0.5047], ["O", 0.5516, 0.3933, 0.8183], ["O", 0.7551, 0.6213, 0.8596], ["Si", 0.0369, 0.3796, 0.5245], ["O", 0.164, 0.671, 0.8782], ["O", 0.7642, 0.9579, 0.9526], ["O", 0.484, 0.671, 0.6936], ["O", 0.1667, 0.4304, 0.8756], ["Sr", 0.1774, 0.3269, 0.7983], ["Si", 0.1885, 0.4014, 0.6046], ["O", 0.435, 0.1835, 0.9345], ["O", 0.7352, 0.567, 0.5221], ["Si", 0.9992, 0.1174, 0.7436]]}, "structure_after_r2scan": {"lattice_angstrom": [[11.106, 0.0, 0.0], [0.0, 11.106, 0.0], [0.0, 0.0, 31.913]], "sites_fractional": [["Si", 0.9899, 0.9587, 0.4403], ["Ge", 0.263, 0.2581, 0.4467], ["Si", 0.9842, 0.45, 0.4368], ["Ge", 0.2701, 0.7713, 0.4266], ["Si", 0.4861, 0.9682, 0.4338], ["Ge", 0.7775, 0.2429, 0.4341], ["Si", 0.5109, 0.4198, 0.4587], ["Ge", 0.765, 0.7676, 0.4298], ["Si", 0.1277, 0.3566, 0.3931], ["Ge", 0.3811, 0.1279, 0.3966], ["Si", 0.1205, 0.8781, 0.3874], ["Ge", 0.3807, 0.6206, 0.3885], ["Si", 0.6232, 0.3638, 0.397], ["Ge", 0.8968, 0.1083, 0.3921], ["Si", 0.6201, 0.8708, 0.3879], ["Ge", 0.8895, 0.6137, 0.3968], ["Si", 0.0045, 0.2455, 0.3477], ["Ge", 0.2519, 0.0075, 0.3488], ["Si", 0.0017, 0.7438, 0.3487], ["Ge", 0.2423, 0.4944, 0.3495], ["Si", 0.5026, 0.2465, 0.3499], ["Ge", 0.749, 0.0018, 0.3482], ["Si", 0.5031, 0.7449, 0.346], ["Ge", 0.7469, 0.499, 0.3519], ["Si", 0.1223, 0.125, 0.3045], ["Ge", 0.3778, 0.375, 0.3045], ["Si", 0.1223, 0.625, 0.3045], ["Ge", 0.3778, 0.875, 0.3045], ["Si", 0.6223, 0.125, 0.3045], ["Ge", 0.8778, 0.375, 0.3045], ["Si", 0.6223, 0.625, 0.3045], ["Ge", 0.8778, 0.875, 0.3045], ["Si", 0.0027, 0.0, 0.261], ["Ge", 0.2472, 0.25, 0.261], ["Si", 0.0027, 0.5, 0.261], ["Ge", 0.2472, 0.75, 0.261], ["Si", 0.5027, 0.0, 0.261], ["Ge", 0.7472, 0.25, 0.261], ["Si", 0.5027, 0.5, 0.261], ["Ge", 0.7472, 0.75, 0.261], ["Si", 0.1223, 0.375, 0.2175], ["Ge", 0.3778, 0.125, 0.2175], ["Si", 0.1223, 0.875, 0.2175], ["Ge", 0.3778, 0.625, 0.2175], ["Si", 0.6223, 0.375, 0.2175], ["Ge", 0.8778, 0.125, 0.2175], ["Si", 0.6223, 0.875, 0.2175], ["Ge", 0.8778, 0.625, 0.2175], ["Si", 0.0027, 0.25, 0.174], ["Ge", 0.2472, 0.0, 0.174], ["Si", 0.0027, 0.75, 0.174], ["Ge", 0.2472, 0.5, 0.174], ["Si", 0.5027, 0.25, 0.174], ["Ge", 0.7472, 0.0, 0.174], ["Si", 0.5027, 0.75, 0.174], ["Ge", 0.7472, 0.5, 0.174], ["Si", 0.1223, 0.125, 0.1305], ["Ge", 0.3778, 0.375, 0.1305], ["Si", 0.1223, 0.625, 0.1305], ["Ge", 0.3778, 0.875, 0.1305], ["Si", 0.6223, 0.125, 0.1305], ["Ge", 0.8778, 0.375, 0.1305], ["Si", 0.6223, 0.625, 0.1305], ["Ge", 0.8778, 0.875, 0.1305], ["Si", 0.9941, 0.0092, 0.0903], ["Ge", 0.2512, 0.2528, 0.084], ["Si", 0.9996, 0.5026, 0.0903], ["Ge", 0.2492, 0.7575, 0.0844], ["Si", 0.4925, 0.0072, 0.0845], ["Ge", 0.7392, 0.2566, 0.0877], ["Si", 0.5045, 0.5009, 0.0835], ["Ge", 0.7415, 0.7519, 0.0869], ["Si", 0.1171, 0.3844, 0.0467], ["Ge", 0.3765, 0.1378, 0.0315], ["Si", 0.1154, 0.8998, 0.0468], ["Ge", 0.3886, 0.6374, 0.0375], ["Si", 0.6138, 0.3621, 0.0387], ["Ge", 0.8707, 0.1292, 0.0469], ["Si", 0.6031, 0.869, 0.044], ["Ge", 0.8708, 0.6146, 0.0467], ["Si", 0.9921, 0.2615, 0.0083], ["Ge", 0.1871, 0.052, 0.9936], ["Si", 0.0102, 0.7459, 0.0169], ["Ge", 0.2063, 0.5356, 0.9989], ["Si", 0.5161, 0.2143, 0.9763], ["Ge", 0.7213, 0.0148, 0.0066], ["Si", 0.547, 0.7202, 0.9889], ["Ge", 0.7866, 0.4579, 0.9968], ["O", 0.8762, 0.194, 0.7429], ["Si", 0.4194, 0.1491, 0.6962], ["Sr", 0.212, 0.8787, 0.5202], ["O", 0.3094, 0.6851, 0.5502], ["O", 0.4488, 0.2239, 0.6531], ["Si", 0.3028, 0.3909, 0.8846], ["Si", 0.7122, 0.4637, 0.7309], ["Si", 0.1673, 0.0181, 0.89], ["O", 0.2378, 0.6633, 0.7436], ["O", 0.7103, 0.3327, 0.5589], ["O", 0.3939, 0.4221, 0.6807], ["O", 0.0532, 0.7329, 0.7724], ["O", 0.6934, 0.2073, 0.7961], ["O", 0.5823, 0.1386, 0.5399], ["O", 0.3559, 0.4495, 0.9274], ["Si", 0.7824, 0.459, 0.5571], ["O", 0.6804, 0.6556, 0.657], ["Si", 0.6165, 0.6948, 0.7016], ["Si", 0.1955, 0.785, 0.7677], ["O", 0.0473, 0.7182, 0.623], ["O", 0.3442, 0.786, 0.8898], ["O", 0.5228, 0.1506, 0.8513], ["Si", 0.6184, 0.637, 0.5051], ["O", 0.5762, 0.7544, 0.8789], ["Sr", 0.9463, 0.0859, 0.5499], ["Si", 0.4427, 0.3847, 0.7256], ["O", 0.2989, 0.0405, 0.8708], ["O", 0.9126, 0.1421, 0.6376], ["O", 0.4122, 0.8931, 0.5595], ["Si", 0.805, 0.7989, 0.9561], ["O", 0.5881, 0.3902, 0.7291], ["O", 0.2562, 0.6533, 0.6566], ["Si", 0.8243, 0.587, 0.9028], ["O", 0.5492, 0.5154, 0.8927], ["O", 0.527, 0.0543, 0.7044], ["Si", 0.9595, 0.1007, 0.8354], ["O", 0.5283, 0.5777, 0.9705], ["O", 0.9229, 0.2394, 0.8198], ["O", 0.1599, 0.2646, 0.6166], ["O", 0.028, 0.2487, 0.5162], ["O", 0.1082, 0.2028, 0.7406], ["Si", 0.047, 0.8653, 0.6223], ["Si", 0.696, 0.5129, 0.6439], ["Sr", 0.9246, 0.8058, 0.8385], ["O", 0.9576, 0.5481, 0.8875], ["O", 0.0839, 0.1752, 0.9819], ["O", 0.5199, 0.5593, 0.4782], ["O", 0.6404, 0.1308, 0.9773], ["O", 0.2552, 0.7971, 0.8133], ["O", 0.075, 0.1141, 0.8672], ["O", 0.9826, 0.02, 0.7067], ["Si", 0.0996, 0.5381, 0.8996], ["O", 0.6855, 0.7364, 0.4777], ["O", 0.9216, 0.4423, 0.549], ["O", 0.8291, 0.7375, 0.9098], ["O", 0.5554, 0.7029, 0.5452], ["O", 0.3394, 0.4701, 0.8428], ["O", 0.5704, 0.0049, 0.4738], ["O", 0.3307, 0.4349, 0.6075], ["Si", 0.8883, 0.0296, 0.6667], ["O", 0.7467, 0.9747, 0.5354], ["Sr", 0.7185, 0.8226, 0.59], ["O", 0.1284, 0.5338, 0.948], ["O", 0.4545, 0.7196, 0.6165], ["Si", 0.6256, 0.9649, 0.6826], ["O", 0.5503, 0.3447, 0.9533], ["O", 0.0785, 0.4814, 0.7665], ["O", 0.4032, 0.2437, 0.7344], ["O", 0.75, 0.1632, 0.4827], ["Si", 0.1167, 0.6191, 0.6511], ["O", 0.1749, 0.0027, 0.9397], ["O", 0.3344, 0.2546, 0.8756], ["O", 0.3625, 0.8555, 0.6759], ["O", 0.7754, 0.516, 0.9423], ["O", 0.3696, 0.4006, 0.4486], ["O", 0.7571, 0.0233, 0.6884], ["Si", 0.4516, 0.4771, 0.8107], ["Si", 0.425, 0.7512, 0.5671], ["Sr", 0.7031, 0.0846, 0.9021], ["O", 0.3884, 0.4612, 0.7649], ["O", 0.1906, 0.7206, 0.4697], ["Si", 0.8196, 0.2656, 0.7825], ["O", 0.5277, 0.6009, 0.8177], ["O", 0.7704, 0.451, 0.6833], ["Sr", 0.0227, 0.2993, 0.6728], ["O", 0.0542, 0.4739, 0.4821], ["O", 0.5989, 0.9463, 0.6338], ["O", 0.9095, 0.9036, 0.6387], ["O", 0.1437, 0.9122, 0.657], ["Si", 0.5775, 0.2843, 0.5455], ["O", 0.8984, 0.3457, 0.9817], ["O", 0.9384, 0.7912, 0.9753], ["O", 0.134, 0.6761, 0.0074], ["O", 0.3755, 0.882, 0.451], ["O", 0.0521, 0.9959, 0.4828], ["O", 0.1049, 0.4866, 0.6305], ["O", 0.7777, 0.5244, 0.6027], ["Si", 0.4757, 0.8363, 0.9041], ["O", 0.0037, 0.0365, 0.7908], ["O", 0.5743, 0.4428, 0.634], ["O", 0.8715, 0.8756, 0.4486], ["Si", 0.4998, 0.4726, 0.9378], ["Sr", 0.2703, 0.5437, 0.4993], ["O", 0.8629, 0.011, 0.8549], ["Si", 0.2489, 0.936, 0.6903], ["O", 0.7058, 0.2817, 0.8741], ["Si", 0.225, 0.7765, 0.8627], ["O", 0.2112, 0.9032, 0.7387], ["O", 0.6813, 0.608, 0.7368], ["Si", 0.3848, 0.7171, 0.661], ["O", 0.0503, 0.6098, 0.6966], ["Si", 0.5978, 0.6188, 0.8621], ["Si", 0.444, 0.3675, 0.6317], ["O", 0.1552, 0.427, 0.5523], ["Si", 0.4176, 0.1184, 0.8865], ["O", 0.0704, 0.9188, 0.5772], ["Si", 0.6166, 0.2574, 0.8372], ["O", 0.5429, 0.3393, 0.5002], ["O", 0.1241, 0.8826, 0.8723], ["O", 0.4806, 0.2986, 0.5826], ["O", 0.7994, 0.4058, 0.7665], ["O", 0.4856, 0.8078, 0.9535], ["Si", 0.0991, 0.6054, 0.7449], ["O", 0.2963, 0.0735, 0.6873], ["O", 0.6981, 0.7248, 0.9787], ["Sr", 0.4466, 0.0661, 0.5975], ["O", 0.5002, 0.9749, 0.8947], ["O", 0.6325, 0.8367, 0.7091], ["O", 0.8679, 0.3693, 0.4506], ["Si", 0.6678, 0.0612, 0.5065], ["O", 0.5401, 0.367, 0.8175], ["O", 0.743, 0.5935, 0.8593], ["Si", 0.0362, 0.3857, 0.5243], ["O", 0.154, 0.6526, 0.8724], ["O", 0.7709, 0.941, 0.9559], ["O", 0.4752, 0.6615, 0.6962], ["O", 0.1562, 0.4131, 0.8803], ["Sr", 0.1714, 0.3216, 0.7997], ["Si", 0.192, 0.3953, 0.6013], ["O", 0.4405, 0.154, 0.9362], ["O", 0.7204, 0.5468, 0.5233], ["Si", 0.0006, 0.1104, 0.7458]]}, "definitions": "The barrier for holes is the channel's valence edge less the insulator's, and that for electrons is the insulator's conduction edge less the channel's. By our own rule, the glass's valence edge passes over one filled level for every 20 anions, which in oxides usually puts it 0.2 to 0.7 eV under the highest, and with nitrogen can put it further. Its conduction edge passes over up to as many empty levels that are spread over fewer than ten atoms.", "run_times": ["r²SCAN and HSE06 on the channel's crystal in our DFT code (8 atoms): 40 s on 16 vCPUs (AMD EPYC).", "melt, quench and vibrations of the glass with PET-MAD, 6 runs (112 atoms): 2,653 to 2,902 s each on 4 vCPUs (AMD EPYC).", "r²SCAN relaxation of the glass in our DFT code, 6 runs (112 atoms): 242 to 534 s each on 16 vCPUs (AMD EPYC, Intel Xeon).", "levels of the glass in our DFT code, once with HSE06 and twice with dielectric-dependent PBE0, 6 runs (112 atoms): 227 to 497 s each on 16 vCPUs (AMD EPYC, Intel Xeon).", "melt and quench of the insulator on the channel with PET-MAD, 10 runs (230 atoms): 450 to 1,558 s each on 16 vCPUs (AMD EPYC, Intel Xeon).", "r²SCAN relaxation of the stack in our DFT code, 10 runs (230 atoms): 196 to 459 s each on 16 vCPUs (AMD EPYC, Intel Xeon)."]}